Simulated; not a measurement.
{"formula": "Ti3Te3S", "space_group": "P2_1/m", "property": "band gap", "method": {"name": "HSE06, without phonons or spin–orbit coupling", "program": "dft", "known_error": "In our tests HSE06 left no gap in two magnets that are measured to have one of about 1 eV or more."}, "notes": ["The calculation keeps the crystal's symmetry, so it could miss a gap that needs orbitals or charges to order, or atoms to pair.", "The remaining notes are on the crystal's structure and ground state.", "Without a U, r²SCAN can turn an insulating sulfide or selenide with moments into a metal, as r²SCAN did GaV₄S₈ in our tests, though most such metals had no gap in HSE06 either.", "r²SCAN can give a metal moments that are too large, or that the real one lacks, and can choose the wrong order."], "caution": "Some of these results are doubtful; see the notes after them.", "structure": {"cell": {"a": 7.746, "b": 3.745, "c": 10.867, "beta": 90.38}, "sites": [["Ti", "2e", 0.0945, 0.25, 0.3884], ["Ti", "2e", 0.1284, 0.25, 0.8348], ["Ti", "2e", 0.6897, 0.25, 0.37], ["Te", "2e", 0.1287, 0.25, 0.1269], ["Te", "2e", 0.6196, 0.25, 0.1261], ["Te", "2e", 0.622, 0.25, 0.6207], ["S", "2e", 0.1124, 0.25, 0.6145]], "relaxed_in": "r²SCAN", "starting_structure": "a calculated one from the Alexandria database"}, "values": {"band_gap_eV": 0.0, "sizes_of_the_largest_moments_within_atomic_spheres_μB": {"Ti": 0.91}}, "ground_state": {"method": "r²SCAN", "program": "dft", "energy_above_hull_meV_per_atom": 89, "band_gap_eV": 0.0, "band_gap_with_spin_orbit_eV": 0.0, "magnetic_order": "ferrimagnetic", "kind_of_order_is_decided_in_this_method": false}, "notes_on_the_results": {"notes": ["Neither spin has a gap at the Fermi level in HSE06.", "HSE06's state is the lower of two that were found with the d or f orbitals filled differently, by 20 meV per atom.", "The remaining notes are on the crystal's structure and ground state.", "The magnetic order is undecided, since the lowest states are too close to rank with confidence."]}, "run_times": {"this_property": ["HSE06 single point with band energies (14 atoms, 48 k-points, bands at 7 k-points, spin-polarised): 2.5 min on 16 vCPUs (AMD EPYC).", "HSE06 single point with band energies (14 atoms, 48 k-points, bands at 7 k-points, spin-polarised): 2.1 min on 32 vCPUs (AMD EPYC).", "PBEsol+U single point, 5 runs (14 atoms, 8 k-points, spin-polarised): 10 to 67 s each on 4 vCPUs (Intel Xeon), summing to 1.9 min.", "PBEsol+U search for the lowest filling of the orbitals (14 atoms, 8 k-points, spin-polarised, light settings): 2.4 min on 4 vCPUs (Intel Xeon).", "PBEsol+U single point, 2 runs (14 atoms, 8 k-points, spin-polarised): 86 s to 2.2 min each on 4 vCPUs (Intel Xeon).", "Together these used 2.3 vCPU-hours."]}}